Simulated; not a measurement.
{"formula": "Au4Ga3", "space_group": "I4/mmm", "property": "electric field gradients and quadrupole couplings", "method": {"name": "r²SCAN", "program": "dft", "known_error": "These runs use's own PAW data, which differ from the ground state's."}, "notes": ["The gradients are for atoms at rest. Vzz is the tensor's principal value of largest size. A coupling is the size of eQVzz/h, for the isotope's tabulated quadrupole moment Q (Stone, IAEA, INDC(NDS)-0833, 2021). A site's number counts its element's sites in the structure's order.", "Spin–orbit coupling is left out, which can move the gradients at and beside Au. In our tests it moved some heavy elements' by next to nothing, and Bi's in Bi₂Se₃ by over half."], "caution": "Some of these results are doubtful; see the notes after them.", "values": {"sites": {"Au1": {"Vzz_1e21_V_per_m2": -13.0, "asymmetry": 0.0, "Vzz_axis": "along c (towards a neighbouring Ga)", "isotope": "197Au", "quadrupole_coupling_size_MHz": 172, "highest_NQR_line_MHz": 86.2}, "Au2": {"Vzz_1e21_V_per_m2": -22.9, "asymmetry": 0.0, "Vzz_axis": "along c (along its bonds to Au and Ga)", "isotope": "197Au", "quadrupole_coupling_size_MHz": 303, "highest_NQR_line_MHz": 151}, "Ga1": {"Vzz_1e21_V_per_m2": -4.27, "asymmetry": 0.0, "isotope": "69Ga", "quadrupole_coupling_size_MHz": 17.6, "highest_NQR_line_MHz": 8.82}, "Ga2": {"Vzz_1e21_V_per_m2": -10.8, "asymmetry": 0.0, "isotope": "69Ga", "quadrupole_coupling_size_MHz": 44.6, "highest_NQR_line_MHz": 22.3}}}, "structure": {"cell": {"a": 3.611, "c": 18.641}, "sites": [["Au", "4e", 0, 0, 0.1541], ["Au", "4e", 0, 0, 0.4279], ["Ga", "2a", 0, 0, 0], ["Ga", "4e", 0, 0, 0.292]], "relaxed_in": "r²SCAN", "starting_structure": "a calculated one from the Alexandria database"}, "ground_state": {"method": "r²SCAN", "program": "dft", "energy_above_hull_meV_per_atom": 59, "magnetic_order": "none"}, "notes_on_the_results": {"notes": ["By Löwdin's projections in the DFT code, Au1's d orbitals hold 9.60 electrons, and dxy + dx²−y² − (dxz + dyz)/2 − dz² is +0.03, with z along the axis of Vzz; Au2's d orbitals hold 9.65 electrons, and dxy + dx²−y² − (dxz + dyz)/2 − dz² is +0.07, with z along the axis of Vzz. These counts move charge from anions to cations, so they compare only between sites with like neighbours, and to about 0.03 electron. A positive imbalance makes Vzz more positive, but uneven p orbitals, which aren't counted, often outweigh it.", "The gradient at Au1 and Au2 is less sure than the known error says. Those of linear gold(I) were 11 to 38% too small, and those of square-planar gold(III) up to 1.9 mm/s off, most of all where the measured one is near zero.", "At Ga1 and Ga2, a coarser mesh of k-points may change the gradient by up to a quarter, or by 0.04 × 10²¹ V/m² where it is small."]}, "run_times": {"this_property": ["r²SCAN single point with electric field gradients (7 atoms, 3,456 k-points): 74 s on 4 vCPUs (Intel Xeon).", "r²SCAN single point with electric field gradients on a coarser k-mesh as a check (7 atoms, 1,600 k-points): 23 s on 4 vCPUs (Intel Xeon).", "r²SCAN single point (7 atoms, 800 k-points): 20 s on 4 vCPUs (AMD EPYC).", "Together these used 7.8 vCPU-minutes."]}}